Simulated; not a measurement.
{"formula": "MgTe", "space_group": "P6_3mc", "property": "an insulator's quasiparticle gap, as photoemission measures it", "method": {"name": "G₀W₀, starting from the crystal as relaxed in r²SCAN+rVV10", "program": "dft", "settings": {"start": "r²SCAN"}, "as_run": ["G₀W₀ from r²SCAN, by the DFT code, on the structure that r²SCAN+rVV10 relaxed in the DFT code, with the screening's full dependence on frequency and without spin–orbit coupling or phonons."], "by_quantity": ["band gap, least direct gap: G₀W₀ from r²SCAN"], "in_general": "One step of many-body perturbation theory corrects a starting functional's band edges for screened exchange and correlation. Excitons, phonons and spin–orbit coupling, which usually lower absorption edges, are left out. Started from r²SCAN it averaged 0.1 eV above 24 simple solids' measured gaps, and started from HSE06 0.3, scattering by 0.2. From r²SCAN, shallow filled d levels left gaps too narrow, by 1.4 eV in CuCl and 0.5 in ZnO, probably partly because our basis is incomplete. The DFT code calculates the quasiparticle levels. Our own scripts extrapolate them in plane waves and k-points, interpolate the corrections onto the crystal's denser bands, and for heavy atoms may estimate spin–orbit coupling from its effect in r²SCAN."}, "notes": ["G₀W₀ from r²SCAN, by the DFT code, on the structure that r²SCAN+rVV10 relaxed in the DFT code, with the screening's full dependence on frequency and without spin–orbit coupling or phonons."], "values": {"band_gap_by_G₀W₀_from_r²SCAN_in_eV": 4.14, "least_direct_gap_by_G₀W₀_from_r²SCAN_in_eV": 4.14, "excess_of_the_least_direct_gap_over_the_band_gap_by_G₀W₀_from_r²SCAN_in_eV": 0}, "structure": {"cell": {"a": 4.559, "c": 7.426}, "sites": [["Mg", "2b", "1/3", "2/3", 0], ["Te", "2b", "1/3", "2/3", 0.3762]], "relaxed_in": "r²SCAN+rVV10", "starting_structure": "a measured one from the Crystallography Open Database"}, "notes_on_the_results": {"notes": ["Band gap by G₀W₀: 4.14 eV, direct, at Γ.", "In r²SCAN without rVV10, G₀W₀'s two edge states lie 3.22 eV apart. With bare exact exchange in place of r²SCAN's exchange and correlation they would lie 8.7 eV apart, so screening takes back 4.5 eV. The quasiparticles' weights Z are 0.79 at the top and 0.81 at the bottom.", "Convergence: 64 k-points, with the screening and the empty bands cut off at 100 eV, give an unconverged 4.04 eV. Extrapolating the mesh, from 32 and 64 points, changes that by −0.03 eV. Extrapolating the basis, by runs with harder PAW files and cutoffs of up to 260 eV on a coarser mesh, and by a remainder that is fitted to higher cutoffs in small cells, changes it by +0.13 eV. The numerical error is about ±0.06 eV, mostly from the basis.", "Spin–orbit coupling narrows r²SCAN's gap by 0.26 eV, and with its effect on each edge G₀W₀ would give about 3.88 eV."], "on_the_method": {"caveats": ["The numerical error is about ±0.06 eV, mostly from the basis."], "uncertainty_of_the_calculation": {"band gap": "0.06 eV"}}}, "run_times": {"this_calculation": ["G₀W₀@r²SCAN quasiparticle energies with their ground state, 6 runs (4 atoms): from 13 s (2×2×2 k-mesh, 353 bands, 105 eV screening cutoff) to 3.5 min (2×2×2 k-mesh, 1,299 bands, 260 eV screening cutoff) on 4 vCPUs, summing to 8.2 min.", "r²SCAN+rVV10 single point with band energies, 2 runs (4 atoms, 75 k-points): 4 s (bands at 8 k-points) and 4 s (bands at 1 k-point) on 4 vCPUs (AMD EPYC).", "r²SCAN single point, 2 runs (4 atoms): 2 s (75 k-points) and 3 s (320 k-points) on 4 vCPUs (AMD EPYC).", "r²SCAN single point with band energies, 3 runs (4 atoms, 75 k-points): from 2 s (bands at 3 k-points) to 5 s (bands at 60 k-points) on 4 vCPUs (AMD EPYC), summing to 9 s.", "r²SCAN+SOC single point with band energies (4 atoms, 75 k-points, with a search for the band edges over many further k-points): 16 s on 16 vCPUs (AMD EPYC).", "Together these used 38 vCPU-minutes."]}}